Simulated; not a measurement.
{"formula": "NaHf2VF11", "space_group": "C2/m", "property": "phonon spectrum", "method": {"name": "harmonic phonons by finite displacements in r²SCAN+U", "program": "Our DFT code for the forces and phonopy 4.13 for the interpolation, with our own scripts for the force constants and sums", "known_error": "In our tests of r²SCAN, 11 of 136 crystals with a measured structure had an imaginary mode, and in 7 crystals whose lowest mode was at 20i to 73i cm⁻¹, VASP's lay within 9 cm⁻¹ of it."}, "notes": ["The force constants are from frozen waves at 6 distinct wavevectors, on a superlattice that is at least 11 Å across.", "The LO–TO splitting is from Born charges and ε∞ found by perturbation theory in our DFT code with PBEsol+U, on the crystal as relaxed in PBEsol+U, with a U of 2.4 eV on V, so the longitudinal modes and the highest frequency are less sure than the rest.", "The optical frequencies at Γ are without the shift of the longitudinal modes.", "The zone's boundary is listed only where a wave doubles the cell.", "The dispersion's lines are in the reciprocal axes of the conventional cell, and run from Γ up to the wave that doubles the primitive cell. A point with * is interpolated, which is least sure for the lowest branches, and can make a real mode imaginary. At ζ = 0 the longitudinal modes have their shift for that direction.", "A negative frequency is an imaginary one.", "Wavevectors q are in the reciprocal axes of the conventional cell.", "The values leave out spin–orbit coupling.", "The remaining notes are on the crystal's structure and ground state.", "In our tests on five chlorides and bromides, the gap in r²SCAN with a U was up to 1.5 eV too narrow. We have tested no fluoride, whose gap may be several eV too narrow.", "r²SCAN+U can choose the wrong magnetic order, or give one to a crystal that really has none."], "caution": "Some of these results are doubtful; see the notes after them.", "structure": {"cell": {"a": 9.158, "b": 6.755, "c": 7.754, "beta": 116.2}, "sites": [["Na", "2a", 0, 0, 0], ["Hf", "4i", 0.4967, 0, 0.7664], ["V", "2c", 0, 0, 0.5], ["F", "2d", 0, 0.5, 0.5], ["F", "4g", 0, 0.3303, 0], ["F", "4i", 0.2523, 0, 0.649], ["F", "4i", 0.2661, 0, 0.1072], ["F", "8j", 0.0127, 0.2078, 0.3072]], "relaxed_in": "r²SCAN+U (U = 1 eV on V)", "starting_structure": "a measured one from the Crystallography Open Database"}, "values": {"has_imaginary_modes": true, "most_imaginary_frequency_cm-1": -52, "most_imaginary_at": "q = (1/2, 1/2, 1/2)", "highest_frequency_cm-1": 652, "optical_frequencies_at_gamma_cm-1": [-42, 25, 54, 81, 88, 102, 118, 120, 128, 136, 138, 155, 156, 169, 196, 200, 216, 217, 230, 235, 235, 236, 248, 249, 289, 290, 294, 327, 353, 391, 403, 413, 459, 475, 489, 498, 517, 524, 551, 570, 617, 638], "highest_longitudinal_frequency_at_gamma_cm-1": 650, "frequencies_at_zone_boundary_cm-1": {"q = (1/2, 1/2, 1/2)": [-52, 50, 66, 68, 72, 83, 91, 92, 108, 109, 128, 130, 145, 145, 165, 167, 175, 191, 209, 210, 212, 212, 219, 234, 238, 262, 267, 276, 289, 301, 321, 342, 401, 410, 428, 462, 472, 499, 512, 533, 551, 556, 582, 625, 638], "q = (1/2, 1/2, 0)": [-46, 32, 64, 65, 79, 79, 81, 96, 107, 118, 121, 136, 136, 140, 152, 159, 184, 195, 197, 200, 206, 216, 226, 232, 239, 254, 264, 275, 292, 301, 338, 356, 395, 403, 418, 484, 485, 493, 497, 532, 535, 554, 602, 624, 634], "q = (1, 0, 0)": [-40, 32, 41, 46, 64, 94, 100, 101, 108, 125, 126, 130, 133, 135, 156, 165, 166, 188, 191, 202, 205, 209, 228, 236, 237, 239, 255, 297, 305, 323, 331, 355, 394, 403, 414, 458, 475, 489, 520, 524, 537, 559, 575, 626, 638], "q = (1, 0, 1/2)": [-15, 44, 52, 82, 86, 97, 100, 114, 115, 118, 130, 133, 139, 140, 150, 160, 162, 163, 176, 198, 210, 221, 224, 224, 231, 281, 282, 297, 300, 306, 332, 336, 386, 416, 426, 458, 468, 475, 518, 529, 548, 557, 582, 621, 648], "q = (0, 0, 1/2)": [14, 34, 41, 58, 62, 68, 79, 80, 87, 119, 119, 126, 139, 147, 168, 171, 172, 180, 208, 212, 215, 224, 231, 238, 239, 257, 279, 283, 286, 303, 332, 346, 384, 416, 458, 462, 468, 475, 516, 518, 533, 580, 583, 624, 646]}, "dispersion_cm-1": {"(ζ, 0, 0)": {"ζ = 0": [-42, 0, 0, 0, 25, 54, 81, 88, 102, 118, 120, 128, 136, 138, 155, 156, 169, 196, 200, 216, 228, 230, 235, 235, 248, 249, 251, 290, 293, 294, 327, 353, 391, 403, 413, 459, 475, 489, 498, 524, 543, 570, 617, 630, 644], "ζ = 1/2*": [-38, 30, 30, 41, 67, 73, 89, 93, 109, 112, 122, 130, 133, 138, 150, 153, 166, 183, 199, 218, 220, 226, 230, 233, 241, 242, 272, 294, 299, 301, 328, 354, 392, 404, 415, 459, 476, 488, 505, 528, 535, 565, 595, 634, 641], "ζ = 1": [-40, 32, 41, 46, 64, 94, 100, 101, 108, 125, 126, 130, 133, 135, 156, 165, 166, 188, 191, 202, 205, 209, 228, 236, 237, 239, 255, 297, 305, 323, 331, 355, 394, 403, 414, 458, 475, 489, 520, 524, 537, 559, 575, 626, 638]}, "(0, ζ, 0)": {"ζ = 0": [-42, 0, 0, 0, 25, 54, 81, 88, 104, 118, 120, 128, 136, 138, 155, 169, 185, 196, 200, 216, 217, 230, 235, 236, 236, 248, 249, 289, 290, 294, 327, 362, 400, 403, 413, 475, 489, 498, 517, 524, 551, 568, 570, 617, 638], "ζ = 1/2*": [-48, 44, 51, 68, 75, 79, 94, 98, 106, 110, 118, 131, 138, 152, 156, 160, 186, 193, 196, 204, 213, 217, 223, 225, 238, 241, 249, 276, 297, 312, 337, 358, 397, 401, 418, 484, 485, 486, 520, 533, 547, 552, 574, 624, 635], "ζ = 1": [-40, 32, 41, 46, 64, 94, 100, 101, 108, 125, 126, 130, 133, 135, 156, 165, 166, 188, 191, 202, 205, 209, 228, 236, 237, 239, 255, 297, 305, 323, 331, 355, 394, 403, 414, 458, 475, 489, 520, 524, 537, 559, 575, 626, 638]}, "(0, 0, ζ)": {"ζ = 0": [-28, 0, 0, 0, 25, 63, 81, 88, 102, 118, 120, 128, 136, 155, 156, 165, 169, 200, 203, 216, 220, 230, 235, 235, 244, 249, 249, 289, 290, 294, 350, 353, 391, 403, 453, 459, 475, 498, 500, 524, 524, 570, 597, 617, 645], "ζ = 1/4*": [-18, 27, 31, 37, 63, 71, 76, 78, 94, 105, 115, 136, 138, 152, 162, 168, 173, 194, 206, 210, 220, 224, 227, 241, 244, 253, 263, 287, 288, 298, 343, 348, 386, 411, 456, 459, 475, 481, 511, 522, 529, 573, 591, 621, 646], "ζ = 1/2": [14, 34, 41, 58, 62, 68, 79, 80, 87, 119, 119, 126, 139, 147, 168, 171, 172, 180, 208, 212, 215, 224, 231, 238, 239, 257, 279, 283, 286, 303, 332, 346, 384, 416, 458, 462, 468, 475, 516, 518, 533, 580, 583, 624, 646]}}, "density_of_states": {"bin_width_cm-1": 40, "percent_of_modes": [1, 9, 11, 11, 8, 12, 7, 6, 5, 2, 5, 4, 5, 6, 3, 4, 1], "percent_imaginary": 2.2}, "mean_frequency_cm-1": null, "zero_point_energy_meV_per_atom": null, "vibrational_entropy_J_per_K_mol_atoms": null, "isochoric_heat_capacity_J_per_K_mol_atoms": null}, "ground_state": {"method": "r²SCAN+U", "program": "our DFT code", "energy_above_hull_meV_per_atom": 0, "magnetic_order": "antiferromagnetic"}, "notes_on_the_results": {"notes": ["There are imaginary modes at 5 of the 6 wavevectors that were calculated. The lowest calculated mode is 52i cm⁻¹ at q = (1/2, 1/2, 1/2). It has 89% of its kinetic energy on Na and 10% on F, and moves the atoms mostly along c. Na moves furthest. So the crystal would distort at 0 K, unless zero-point motion prevents it. Heat can make such a structure stable, which harmonic phonons can't show.", "The sums over the modes don't count as values, since they need every mode to be real. With every imaginary mode, which is 2.2% of all, taken as a real one of the same size, the sums over the zone give a mean frequency of 272 cm⁻¹, a zero-point energy of 50.6 meV per atom, and at 298 K an entropy of 26.6 and a heat capacity of 21.0 J/(K·mol of atoms). The lowest gap in the spectrum runs from 362 to 384 cm⁻¹.", "The forces are those of its calculated antiferromagnetic order at 0 K."]}, "run_times": {"this_property": ["Our DFT code, r²SCAN+U single point, 128 runs (spin-polarised): from 21 s (30 atoms, 48 k-points) to 1.9 min (60 atoms, 24 k-points) on 16 vCPUs (AMD EPYC), summing to 2.5 h.", "Our DFT code, PBEsol+U single point (30 atoms, 30 k-points, spin-polarised): 35 s on 4 vCPUs (AMD EPYC).", "Our DFT code, PBEsol+U single point (30 atoms, 96 k-points, spin-polarised): 23 s on 16 vCPUs (AMD EPYC).", "Our DFT code, PBEsol+U relaxation (30 atoms, 30 k-points, spin-polarised, 5 steps): 21 s on 16 vCPUs (AMD EPYC).", "Our DFT code, PBEsol+U single point with band energies, 2 runs (30 atoms, 96 k-points, spin-polarised): 37 s (bands at 43 k-points) and 47 s (bands at 64 k-points) on 16 vCPUs (AMD EPYC).", "Our DFT code, PBEsol+U DFPT permittivity and Born charges with their ground state (30 atoms, 36 k-points, further k-points of its own for the field's response, spin-polarised): 93 s on 16 vCPUs (AMD EPYC).", "phonopy, phonon spectrum and thermal properties from given force constants (15 atoms): 11 s on 4 vCPUs (Intel Xeon).", "phonopy, phonon density of states from given force constants (15 atoms): 5 s on 4 vCPUs (Intel Xeon).", "phonopy, phonon dispersion from given force constants (15 atoms): 1 s on 4 vCPUs (Intel Xeon).", "Together these used 41 vCPU-hours."]}}